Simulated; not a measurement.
{"formula": "Hf0.886Zr0.114S2", "space_group": "P-3m1", "property": "random alloy", "of": {"alloy": "Hf1-xZrxS2", "x": 0.114}, "method": {"name": "r²SCAN+rVV10 on a special quasirandom cell of 105 atoms, at 0 K and without the entropy of mixing; the gap is HSE06's without spin–orbit coupling, self-consistent on one k-point, plus what a dense mesh adds in the end members, and with degenerate band edges averaged", "program": "The DFT code, and icet 4.0 for the arrangement", "known_error": "In our tests on 150 semiconductors to which it gave 1 to 4 eV, HSE06 missed the measured gap by 0.3 eV on average, and was up to about 1 eV too narrow in ionic ones."}, "notes": ["A point with no name holds a band edge of an end member, and in the alloy may lie on a valley's slope.", "In our tests two codes' mixing energies differed by up to 1.3 meV per atom, which here would be 0.04 eV in the interaction parameter.", "The cell holds only 4 Zr atoms, so it is a rough stand-in for a random alloy, above all for the bowing.", "The distances are means over each shared site's 6 nearest atoms.", "The formation energy is relative to hcp Hf, ω-Zr (lower in r²SCAN+rVV10 than its usual form) and orthorhombic S₈.", "Our list of phases has no other structure of this formula, so none was compared.", "Coordinates of k are in the reciprocal axes of the conventional cell."], "values": {"band_gap_eV": 1.82, "band_gap_with_spin_orbit_eV": 1.82, "gap_type": "indirect", "valence_top_at": "near k = (0.07, 0.02, 0)", "conduction_bottom_at": "L", "least_direct_gap_at_the_points_calculated_eV": 2.74, "gaps_to_the_conduction_edge_at_other_points_eV": {"M": 1.95, "near k = (0, 0.29, 0.26)": 2.19}, "bowing_at_this_x_eV": 0.15, "end_members_gaps_in_this_structure_eV": {"HfS2": 1.85, "ZrS2": 1.67}, "mixing_energy_meV_per_atom": 0.2, "interaction_parameter_eV_per_shared_site": 0.007, "formation_energy_eV_per_atom": -1.805, "density_g_per_cm3": 5.75, "volume_Å3_per_atom": 22.41, "volume_above_vegards_law_percent": -0.1, "mean_nearest_neighbour_distances_Å": {"Hf–S": 2.54, "Zr–S": 2.56}}, "structure": {"cell": {"a": 3.635, "c": 5.876}, "sites": [[{"Hf": 0.886, "Zr": 0.114}, "1a", 0, 0, 0], ["S", "2d", "1/3", "2/3", 0.2448]], "relaxed_in": "r²SCAN+rVV10", "starting_structure": "one between the relaxed HfS2 and ZrS2, both begun in the structure of HfS2, which is a calculated one from the Materials Project"}, "ground_state": {"method": "r²SCAN+rVV10", "program": "dft", "energy_above_hull_meV_per_atom": 0}, "notes_on_the_results": {"notes": ["The structure is the supercell's average, in HfS2's symmetry, and the atoms lie up to 0.03 Å from its sites. A learned potential took the relaxation's first steps, and DFT finished it."]}, "run_times": {"this_property": ["r²SCAN+rVV10 single point, 5 runs (3 atoms): from 2 s (144 k-points) to 11 s (196 k-points, spin-polarised) on 4 vCPUs (AMD EPYC), summing to 26 s.", "r²SCAN+rVV10 relaxation, 4 runs (3 atoms): from 9 s (700 k-points, 5 steps) to 28 s (196 k-points, 9 steps) on 4 vCPUs (AMD EPYC), summing to 70 s.", "r²SCAN+rVV10 relaxation (105 atoms, 2×2×2 k-mesh, 5 steps): 17 min on 16 vCPUs (AMD EPYC).", "r²SCAN+rVV10 single point with band energies, 7 runs (3 atoms): from 2 s (196 k-points, bands at 12 k-points) to 4 s (196 k-points, bands at 119 k-points) on 4 vCPUs (AMD EPYC), summing to 20 s.", "r²SCAN+rVV10 single point with band energies (105 atoms, 1 k-point, bands at 19 k-points): 49 min on 16 vCPUs (AMD EPYC).", "r²SCAN+rVV10+SOC single point with band energies, 3 runs (3 atoms): from 8 s (144 k-points, bands at 11 k-points) to 10 s (35 k-points, bands at 7 k-points) on 4 vCPUs (AMD EPYC), summing to 26 s.", "The learned potential PET-MAD, first guess at the structure, which DFT may not use (3 atoms): 12 s on 4 vCPUs (AMD EPYC).", "The learned potential PET-MAD, relaxations of the shaken end members, with the choice of their supercell (105 atoms): 51 s on 4 vCPUs (AMD EPYC).", "HSE06 single point with band energies, 4 runs (3 atoms, bands at 7 k-points): from 16 s to 32 s (both of those: 35 k-points) on 16 vCPUs (AMD EPYC), summing to 1.8 min.", "icet and the learned potential PET-MAD, search for a special quasirandom structure, and its relaxation to start DFT from (105 atoms): 39 s on 4 vCPUs (AMD EPYC).", "HSE06 single point with unfolded bands (105 atoms, 1 k-point, bands at 6 k-points): 71 min on 32 vCPUs (Intel Xeon).", "Together these used 57 vCPU-hours.", "Of these, the runs added for a random alloy's supercell used 57 vCPU-hours.", "Its runs, timed or not, include those on its pure end members."]}}